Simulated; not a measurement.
{"formula": "La2GaSbO7", "space_group": "Imma", "property": "Mössbauer parameters", "of": {"nucleus": "121Sb"}, "method": {"name": "r²SCAN", "program": "dft", "known_error": "In our tests its isomer shifts missed 16 measured ones by 0.5 mm/s on average, and its quadrupole couplings missed 83 measured ones of various elements, three of them Sb's, by 10% in the median."}, "notes": ["The parameters are for atoms at rest. Velocities are for the γ ray of 37.13 keV. The coupling is eQVzz, for the ground level's tabulated quadrupole moment Q of −543 mb (Stone, IAEA, INDC(NDS)-0833, 2021).", "The isomer shift is against InSb, from the density at the nucleus by a straight line that is fitted to the measured shifts of 16 sites. In our tests that line put InSb itself at +0.47 mm/s, and not at zero. How well it ranks similar crystals hasn't been tested.", "Spin–orbit coupling is left out, which can move the gradients at and beside Sb. In our tests it moved some heavy elements' by next to nothing, and Bi's in Bi₂Se₃ by over half.", "The remaining notes are on the crystal's structure and ground state.", "The gap in r²SCAN is typically 20 to 30% too narrow, by our tests."], "structure": {"cell": {"a": 7.402, "b": 7.509, "c": 10.539}, "sites": [["La", "4a", 0, 0, 0], ["La", "4c", 0.25, 0.25, 0.25], ["Ga", "4d", 0.25, 0.25, 0.75], ["Sb", "4b", 0, 0, 0.5], ["O", "4e", 0, 0.25, 0.1258], ["O", "4e", 0, 0.25, 0.4267], ["O", "4e", 0, 0.25, 0.8265], ["O", "16j", 0.1969, 0.045, 0.6244]], "relaxed_in": "r²SCAN", "starting_structure": "a guess, made by putting other elements into another crystal's structure, and relaxing or resizing it with learned potentials"}, "values": {"sites": {"Sb": {"isomer_shift_mm_per_s": 7.69, "quadrupole_coupling_mm_per_s": -5.53, "Vzz_1e21_V_per_m2": 12.6, "asymmetry": 0.19, "Vzz_axis": "at 87° to its shortest bond (to O)"}}}, "ground_state": {"method": "r²SCAN", "program": "dft", "energy_above_hull_meV_per_atom": 22, "magnetic_order": "none"}, "notes_on_the_results": {"notes": ["By Löwdin's projections, Sb's valence shell holds 1.00 s and 1.76 p electrons, of which the p orbital along the axis of Vzz holds 0.58 electrons, and the two across it 0.59 each on average. These counts move charge from anions to cations, so they compare only between sites with like neighbours, and to about 0.03 electron. In our tests an imbalance of under 0.2 electron followed the gradient poorly. In a few test crystals an s electron was worth about −19 mm/s of shift, and a p electron +1."]}, "run_times": {"this_property": ["r²SCAN single point with electric field gradients (22 atoms, 5×5×5 k-mesh): 22 s on 4 vCPUs (AMD EPYC).", "r²SCAN single point (22 atoms, 5×5×5 k-mesh): 26 s on 4 vCPUs (AMD EPYC).", "Together these used 3.2 vCPU-minutes."]}}